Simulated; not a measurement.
{"formula": "Ca2Pd4AlSn3", "space_group": "P-4m2", "property": "relaxed structure and formation energy", "method": {"name": "r²SCAN", "program": "dft", "known_error": "On alloys and other crystals with few anions or none in our tests, it missed measured formation enthalpies by 0.05 eV per atom and volumes by 1.5% on average. Its competing phases and elements may have used any of our builds. Put on one zero, their energies agreed within 0.13 meV per atom in nine of ten, but about one magnetic run in fifty ended in another state."}, "notes": ["A learned potential took the relaxation's first steps, and DFT finished it. No distortion of lower symmetry was looked for, except any that an order of spins or orbitals brings, so the crystal may be unstable against one.", "The values with spin–orbit coupling rest on a further run, with no atom moved. All the others leave it out.", "The hull is built from a list of measured and predicted phases of these elements, in the same method. Most of those were relaxed by a learned potential and then loosely by DFT, which in a few left the potential's cell as it was.", "In our tests the cohesive energies of 22 transition metals missed by 0.4 eV per atom on average, and a compound carries its elements' errors in proportion.", "The states at the Fermi level are averaged over about 0.1 eV.", "A label such as Pd1 counts that element's sites, in the structure's order.", "The formation energy is relative to fcc Ca, fcc Pd (ferromagnetic in r²SCAN, unlike the real metal; the moments lower that metal by about 10 meV per Pd atom), fcc Al and grey Sn.", "Our list of phases has no other structure of this formula, so none was compared.", "r²SCAN puts grey tin, the reference for Sn, about 0.1 eV per atom too far below white tin, the metal (against the real difference in Mehl et al., arXiv:2010.07168). So a metal's formation energy can be about 0.1 eV too high for each Sn atom, as our fit to measured intermetallics also finds, with a wide scatter. That changes its energy above the hull only where elemental Sn is a competing phase."], "values": {"formation_energy_eV_per_atom": -0.719, "energy_above_hull_meV_per_atom": 72, "cohesive_energy_eV_per_atom": 4.11, "band_gap_eV": 0.0, "states_at_fermi_level_per_eV_per_atom": 0.51, "unenhanced_sommerfeld_coefficient_mJ_per_K2_per_mol_of_atoms": 1.21, "density_g_per_cm3": 6.9, "volume_Å3_per_atom": 21.4, "magnetic_order": "none", "formation_energy_with_spin_orbit_eV_per_atom": -0.716, "band_gap_with_spin_orbit_eV": 0.0, "states_at_fermi_level_with_spin_orbit_per_eV_per_atom": 0.51, "dimensions_of_bonding": 3, "is_polar": false, "nearest_neighbours_Å": {"Pd–Al": 2.62, "Pd–Sn": 2.62, "Ca–Pd": 3.38}, "neighbours": {"Ca": "8 Pd (4 at 3.38 and 4 at 3.55 Å), 6 Sn (4 at 3.38 and 2 at 3.51 Å) and 2 Al at 3.51 Å", "Pd1 and Pd2": "4 Sn at 2.65 Å, 4 Pd at 3.12 Å and 4 Ca at 3.55 Å", "Pd3": "3 Sn at 2.62 Å, 2 Al at 2.62 Å and 4 Ca at 3.38 Å", "Al": "4 Pd at 2.62 Å, 4 Sn at 3.12 Å and 4 Ca at 3.51 Å [distorted cuboctahedron]", "Sn1": "4 Pd at 2.62 Å, 4 Al at 3.12 Å and 4 Ca at 3.51 Å [distorted cuboctahedron]", "Sn2": "5 Pd (1 at 2.62 and 4 at 2.65 Å) and 4 Ca at 3.38 Å"}, "lowest_mixture_of_other_formulas": [{"formula": "CaPdSn", "space_group": "Pnma", "share_of_atoms": 0.6, "formation_energy_eV_per_atom": -0.843, "structure_is_from": "the Materials Project"}, {"formula": "PdAl", "space_group": "P2_13", "share_of_atoms": 0.2, "formation_energy_eV_per_atom": -0.926, "structure_is_from": "the Materials Project"}, {"formula": "PdSn", "space_group": "Pnma", "share_of_atoms": 0.2, "formation_energy_eV_per_atom": -0.503, "structure_is_from": "the Materials Project"}], "energy_above_that_mixture_meV_per_atom": 72}, "structure": {"cell": {"a": 4.406, "c": 11.025}, "sites": [["Ca", "2g", 0, 0.5, 0.252], ["Pd", "1a", 0, 0, 0], ["Pd", "1b", 0.5, 0.5, 0], ["Pd", "2g", 0, 0.5, 0.6292], ["Al", "1c", 0.5, 0.5, 0.5], ["Sn", "1d", 0, 0, 0.5], ["Sn", "2g", 0, 0.5, 0.867]], "relaxed_in": "r²SCAN", "before_relaxation": {"source": "a calculated one from the Alexandria database", "space_group": "P-4m2", "cell": {"a": 4.382, "c": 11.33}, "sites": [["Ca", "2g", 0, 0.5, 0.254], ["Pd", "1a", 0, 0, 0], ["Pd", "1b", 0.5, 0.5, 0], ["Pd", "2g", 0, 0.5, 0.6312], ["Al", "1c", 0.5, 0.5, 0.5], ["Sn", "1d", 0, 0, 0.5], ["Sn", "2g", 0, 0.5, 0.8645]]}}, "notes_on_the_results": {"notes": ["No lower state came from starting with parallel or opposed spins."]}, "run_times": {"relaxation_and_ground_state": ["The learned potential PET-MAD, first guess at the structure, which DFT may not use (10 atoms): 18 s on 4 vCPUs (Intel Xeon).", "r²SCAN single point, 8 runs: from 13 s (10 atoms, 144 k-points, light settings) to 61 s (20 atoms, 72 k-points, spin-polarised, light settings) on 4 vCPUs (Intel Xeon), summing to 3.7 min.", "r²SCAN single point, 2 runs (20 atoms, 72 k-points, spin-polarised, light settings): 15 to 29 s each on 16 vCPUs.", "r²SCAN relaxation, 2 runs (10 atoms): 11 s (196 k-points, 5 steps) and 26 s (384 k-points, 4 steps) on 16 vCPUs (Intel Xeon).", "r²SCAN single point with band energies (10 atoms, 200 k-points, bands at 121 k-points): 13 s on 16 vCPUs (Intel Xeon).", "r²SCAN single point with density of states (10 atoms, 147 k-points, 1,176-point k-mesh for the density of states): 10 s on 16 vCPUs (Intel Xeon).", "r²SCAN+SOC single point with density of states (10 atoms, 147 k-points, 1,176-point k-mesh for the density of states): 56 s on 16 vCPUs (Intel Xeon).", "Together these used 59 vCPU-minutes."]}}